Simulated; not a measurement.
{"formula": "RuS3O9", "space_group": "Cc", "property": "band gap under pressure", "method": {"name": "r²SCAN, from cells of slightly less and more volume with the shape and atoms relaxed, at 0 K", "program": "dft", "known_error": "In our tests of r²SCAN on nine mostly stiff crystals without moments, the gap's dE/d ln V was on average 1.0 eV from the measured one and its dE/dP 7 meV per GPa, though a soft crystal's error per GPa can be many times that."}, "notes": ["The remaining notes are on the crystal's structure and ground state.", "The gap in r²SCAN is typically 20 to 30% too narrow, by our tests."], "structure": {"cell": {"a": 12.879, "b": 7.667, "c": 9.354, "beta": 130.02}, "sites": [["Ru", "4a", 0, 0.2332, 0], ["S", "4a", 0.0952, 0.4214, 0.7863], ["S", "4a", 0.2016, 0.0563, 0.2265], ["S", "4a", 0.3408, 0.4531, 0.633], ["O", "4a", 0.0245, 0.4252, 0.8637], ["O", "4a", 0.0626, 0.2778, 0.6686], ["O", "4a", 0.0945, 0.4049, 0.2226], ["O", "4a", 0.1657, 0.1094, 0.0442], ["O", "4a", 0.2551, 0.3991, 0.9656], ["O", "4a", 0.2556, 0.3093, 0.5897], ["O", "4a", 0.3307, 0.1303, 0.3974], ["O", "4a", 0.3807, 0.4491, 0.2956], ["O", "4a", 0.4583, 0.4217, 0.6457]], "relaxed_in": "r²SCAN", "starting_structure": "a calculated one from the Alexandria database"}, "values": {"gap_slope_with_pressure_meV_per_GPa": 59.9, "gap_slope_with_log_volume_eV": -1.76, "least_direct_gap_slope_with_log_volume_eV": -1.66, "hydrostatic_bulk_modulus_GPa": 29.3}, "ground_state": {"method": "r²SCAN", "program": "dft", "energy_above_hull_meV_per_atom": 45, "band_gap_eV": 1.62, "magnetic_order": "none"}, "notes_on_the_results": {"notes": ["With 2% less and more volume (steps of 0.02 in ln V), and the shape and atoms relaxed, the pressure changes by +0.63 and −0.54 GPa, which is a bulk modulus of 29.3 GPa. Each 1% of volume changes a by 0.33%, b by 0.37% and c by 0.22%, and the angles too.", "The r²SCAN gap changes by +33 meV when squeezed and by −38 meV when stretched, so dE/d ln V is −1.76 eV and dE/dP is 59.9 meV per GPa.", "The least direct gap changes by +31 meV when squeezed and by −35 meV when stretched, so its dE/d ln V is −1.66 eV and its dE/dP is 56.7 meV per GPa."]}, "run_times": {"this_property": ["r²SCAN relaxation in a fixed cell, 7 runs (26 atoms, 108 k-points): from 35 s (4 steps) to 78 s (6 steps) on 16 vCPUs, summing to 6.9 min.", "r²SCAN single point with band energies, 3 runs (26 atoms, 3×3×3 k-mesh): from 12 s to 19 s (both of those: bands at 55 k-points) on 16 vCPUs, summing to 49 s.", "Together these used 2.1 vCPU-hours."]}}